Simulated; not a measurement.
{"material": "amorphous Ti₆₀Al₁₆Te₂₄ oxide", "family": "optical oxide films and glasses", "design": {"base": "Ti", "second": "Al", "second_percent": 16, "third": "Te", "third_percent": 24, "fourth": null, "fourth_percent": 0}, "nominal_atomic_percent": {"Al": 5.48, "O": 65.75, "Te": 8.22, "Ti": 20.55}, "method": "One cell of this glass, which learned potentials quenched from the melt and DFT then relaxed. One cell's values scatter about the glass's. Springs kept the hot anions from pairing. So fast a quench leaves more disorder than a real glass has, and the composition may really crystallise or unmix. VASP then calculated the cells in r²SCAN+rVV10 at one k-point, without spin. A cell counts as relaxed if no force is over 0.15 eV/Å. A learned potential proposes how the ions follow a strain or a field, and directions in which it slides are pinned. That can leave one cell's modulus a fifth too high. The moduli are Voigt's averages, an upper bound. Neighbours are counted within 1.32 times the cation's usual distance to its three nearest anions, and their means are over the cations. The mean bond length averages each kind of bond's median. The formation energy is from the elements' crystals and molecules, whose runs had their own cutoff and k-meshes, with no correction. The electrons' responses are plain r²SCAN's. The spectrum is of independent electrons on a finer mesh, with the empty bands raised by HSE06's shift. Tauc's line is fitted where α is 30,000 to 200,000 per cm, and no gap is given where it ends well below the cells' lowest transitions. The index is at 633 nm, from ε∞ in a finite field, with that spectrum's dispersion.", "check_against_measurements": {"summary": "Against measurements on dense films and bulk glasses of oxides and oxynitrides, this method's mean error, and its root-mean-square error in a change, were: density 1% low and 5% (45 cases); Young's modulus 18% low and 21% (29 cases); index 1% high and 3% (34 cases); dielectric constant κ 3% low and 37% (76 cases); Tauc gap 13% low and 23% (31 cases, and 1 with no value). Over amorphous materials of all sorts, they were 1% high and 2% for 50 bond lengths, and 1% high and 13% for 53 coordination numbers. No formation energy or thermal conductivity was compared.", "properties": {"density": {"bar": "met", "least_change_taken_as_resolved": "12%"}, "Young's modulus": {"bar": "missed, with an error in a change of 21% (23% among films), against a bar of 11% and 64% for predicting no change", "least_change_taken_as_resolved": "26%"}, "refractive index": {"bar": "missed, with an error in a change of 4.1% among films, against a bar of 3.5% and 19% for predicting no change", "least_change_taken_as_resolved": "7%"}, "dielectric constant κ": {"bar": "missed, with an error in a change of 37% (45% among films), against a bar of 15% and 90% for predicting no change", "least_change_taken_as_resolved": "57%"}, "Tauc gap": {"bar": "missed, with an error in a change of 23%, against a bar of 9% and 39% for predicting no change", "least_change_taken_as_resolved": "26%"}, "mean bond length": {"bar": "missed, with an error in a change of 2.7% among films, against a bar of 2% and 22% for predicting no change", "least_change_taken_as_resolved": "4%"}, "mean coordination number": {"bar": "missed, with an error in a change of 13% (15% among films), against a bar of 10% and 69% for predicting no change", "least_change_taken_as_resolved": "17%"}}}, "atoms_in_the_cell": {"Al": 6, "O": 65, "Te": 8, "Ti": 20}, "density_g_per_cm3": 4.293, "youngs_modulus_gpa": 96.164, "mean_coordination": 5.059, "mean_bond_length_angstrom": 1.919, "formation_energy_ev_per_atom": -2.739, "static_dielectric_constant": 23.257, "refractive_index": 2.251, "tauc_gap_ev": 3.638, "bulk_modulus_gpa": 74.568, "shear_modulus_gpa": 37.416, "electronic_dielectric_constant": 4.779, "hse06_gap_between_levels_at_gamma_ev": 3.626, "failures": [], "structure_from_the_learned_potential": {"cubic_cell_side_angstrom": 10.683, "positions_angstrom": {"Al": [[8.205, 8.067, 8.541], [3.695, 5.81, 4.499], [1.022, 5.732, 3.73], [9.098, 2.97, 0.218], [9.538, 2.901, 3.353], [7.046, 0.989, 4.502]], "O": [[8.714, 3.604, 1.963], [7.536, 10.018, 1.335], [2.57, 2.553, 8.486], [6.275, 7.232, 5.2], [9.301, 2.888, 9.1], [2.473, 4.563, 4.284], [6.318, 2.409, 5.304], [6.921, 4.068, 7.661], [3.221, 0.066, 9.321], [2.234, 4.464, 10.384], [5.291, 0.599, 7.012], [2.369, 7.136, 4.129], [1.884, 8.118, 7.378], [1.622, 8.381, 1.484], [2.195, 2.846, 1.961], [0.165, 2.688, 0.486], [7.927, 4.328, 10.528], [1.751, 5.9, 1.947], [7.156, 8.185, 2.808], [5.186, 4.79, 4.881], [0.323, 4.055, 3.199], [10.636, 1.502, 2.752], [9.855, 0.003, 5.802], [3.815, 6.785, 0.672], [1.962, 5.364, 7.934], [5.762, 10.314, 10.099], [7.189, 8.902, 7.389], [6.653, 1.721, 9.133], [2.054, 0.314, 2.917], [4.093, 9.214, 2.309], [8.359, 1.423, 3.44], [7.949, 1.656, 6.834], [9.02, 7.404, 1.179], [8.973, 7.892, 5.085], [7.131, 10.12, 5.291], [8.151, 5.864, 3.319], [4.516, 5.824, 8.875], [1.012, 1.772, 5.077], [10.577, 6.987, 3.013], [8.305, 1.443, 0.54], [9.725, 9.686, 3.269], [5.635, 0.855, 3.421], [4.148, 9.277, 5.351], [3.735, 6.486, 6.148], [0.737, 0.557, 8.444], [6.693, 6.17, 1.199], [9.668, 4.618, 7.37], [1.482, 9.529, 5.089], [10.379, 10.547, 0.851], [8.049, 6.371, 8.763], [5.931, 7.719, 10.196], [4.639, 8.748, 7.89], [8.149, 8.977, 10.002], [9.648, 8.434, 7.599], [5.548, 3.546, 2.48], [10.28, 5.283, 0.712], [4.545, 6.52, 3.108], [0.769, 7.293, 9.865], [9.09, 3.491, 4.948], [4.828, 3.957, 10.58], [3.553, 2.079, 4.203], [0.198, 5.762, 5.339], [4.15, 1.299, 1.262], [8.91, 0.269, 8.692], [4.435, 3.877, 7.271]], "Te": [[5.297, 5.587, 6.976], [2.466, 0.826, 7.77], [9.101, 5.225, 5.641], [4.364, 9.137, 9.7], [5.596, 2.534, 0.865], [9.76, 1.629, 7.649], [1.191, 1.057, 1.145], [0.642, 6.831, 8.013]], "Ti": [[0.453, 0.127, 4.399], [7.295, 8.18, 0.815], [8.292, 4.598, 8.673], [0.389, 7.113, 1.027], [8.963, 0.251, 2.012], [3.112, 4.312, 8.768], [2.694, 8.281, 5.673], [5.643, 9.623, 6.463], [8.72, 9.283, 6.202], [6.349, 2.179, 7.437], [6.364, 6.68, 3.606], [4.009, 0.301, 2.834], [7.587, 0.206, 10.0], [9.06, 7.927, 3.292], [8.457, 5.382, 1.47], [5.088, 3.037, 4.2], [1.841, 2.859, 3.816], [5.189, 5.995, 10.656], [3.136, 7.641, 2.202], [1.212, 4.247, 1.106]]}}, "structure_relaxed_by_dft": {"cubic_cell_side_angstrom": 10.714, "positions_angstrom": {"Al": [[8.206, 8.04, 8.476], [3.738, 5.905, 4.496], [0.889, 5.877, 3.678], [9.158, 3.059, 0.233], [9.607, 2.986, 3.346], [7.011, 1.061, 4.446]], "O": [[8.777, 3.71, 1.964], [7.769, 10.023, 1.294], [2.904, 2.49, 8.349], [6.147, 7.735, 5.231], [9.321, 2.901, 9.137], [2.928, 4.337, 4.388], [6.224, 2.371, 5.373], [6.754, 3.926, 7.823], [3.547, 0.078, 9.354], [2.285, 4.447, 10.342], [5.361, 0.514, 6.941], [2.309, 7.04, 4.156], [1.84, 8.17, 7.39], [1.574, 8.352, 1.364], [2.246, 2.898, 1.997], [0.203, 2.765, 0.51], [8.038, 4.45, 10.522], [1.777, 5.91, 1.992], [7.075, 8.256, 2.709], [5.489, 5.196, 4.9], [0.447, 4.104, 3.302], [10.643, 1.569, 2.732], [9.976, 0.013, 5.898], [3.841, 6.766, 0.641], [1.845, 5.357, 7.85], [5.873, 9.883, 10.542], [7.281, 9.002, 7.359], [6.634, 1.38, 9.187], [1.986, 0.371, 2.96], [3.924, 9.21, 2.328], [8.351, 1.528, 3.422], [8.071, 1.658, 6.925], [8.962, 7.434, 1.129], [8.923, 7.962, 5.008], [7.255, 10.254, 5.293], [8.096, 6.008, 3.313], [4.499, 5.503, 8.872], [1.025, 1.78, 5.071], [10.53, 7.094, 2.928], [8.379, 1.502, 0.522], [9.725, 9.801, 3.312], [5.727, 0.518, 3.373], [4.029, 9.383, 5.35], [3.755, 6.586, 6.16], [0.919, 0.691, 8.707], [6.674, 6.221, 1.155], [9.583, 4.51, 7.289], [1.396, 9.451, 4.979], [10.469, 10.618, 0.888], [8.026, 6.328, 8.535], [5.92, 7.508, 9.991], [4.758, 8.74, 7.848], [8.168, 8.902, 9.965], [9.699, 8.413, 7.582], [5.383, 3.495, 2.989], [10.357, 5.335, 0.767], [4.561, 6.665, 3.12], [0.577, 7.333, 9.787], [9.036, 3.575, 4.884], [4.985, 3.959, 0.359], [3.642, 1.892, 4.308], [0.109, 5.829, 5.302], [4.155, 1.31, 1.436], [9.076, 0.251, 8.802], [4.37, 3.993, 6.768]], "Te": [[5.311, 5.665, 6.948], [2.587, 0.721, 7.866], [9.054, 5.265, 5.625], [4.419, 8.992, 9.673], [5.629, 2.534, 1.398], [9.882, 1.614, 7.765], [1.226, 1.088, 1.159], [0.5, 6.939, 7.93]], "Ti": [[0.45, 0.131, 4.37], [7.123, 8.27, 0.684], [8.243, 4.549, 8.64], [0.255, 7.159, 0.932], [9.03, 0.362, 2.013], [2.978, 4.325, 8.659], [2.639, 8.314, 5.664], [5.701, 9.528, 6.338], [8.755, 9.381, 6.127], [6.431, 1.995, 7.471], [6.311, 6.868, 3.736], [4.03, 0.227, 2.965], [7.701, 0.168, 10.067], [8.992, 8.058, 3.206], [8.441, 5.501, 1.469], [4.784, 3.278, 4.784], [1.969, 2.804, 3.858], [5.187, 5.856, 10.7], [3.067, 7.607, 2.12], [1.299, 4.281, 1.113]]}}, "run_times": ["melt and quench on the learned potential PET-MAD-S 1.6 (with VASP's single points, to correct its pressure), 6 runs (97 to 102 atoms): 6,753 to 7,272 s each on 4 vCPUs (AMD EPYC).", "r²SCAN+rVV10 relaxation in VASP, 6 runs (97 to 102 atoms): 565 to 4,329 s each on 16 vCPUs (AMD EPYC).", "r²SCAN response to a field in VASP, 4 runs (97 to 102 atoms): 1,241 to 2,219 s each on 16 vCPUs (AMD EPYC, Intel Xeon).", "r²SCAN+rVV10 force constants in VASP, 4 runs (97 to 102 atoms): 822 to 1,097 s each on 16 vCPUs (AMD EPYC, Intel Xeon).", "r²SCAN+rVV10 elastic constants in VASP, 6 runs (97 to 102 atoms): 1,127 to 2,126 s each on 16 vCPUs (AMD EPYC).", "HSE06 levels in VASP, 4 runs (97 to 102 atoms): 201 to 285 s each on 16 vCPUs (AMD EPYC, Intel Xeon).", "r²SCAN optical spectrum in VASP, 4 runs (97 to 102 atoms): 540 to 2,304 s each on 16 vCPUs (AMD EPYC, Intel Xeon)."]}